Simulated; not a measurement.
{"formula": "CsFe(SeO3)(SeO4)", "space_group": "R32", "property": "relaxed structure and formation energy", "method": {"name": "r²SCAN+U (U = 2.5 eV on Fe)", "program": "dft", "known_error": "On oxides and halides with a U in our tests, it missed measured formation enthalpies by 0.03 eV per atom and volumes by 1% on average. Its competing phases and elements may have used any of our builds. Put on one zero, their energies agreed within 0.13 meV per atom in nine of ten, but about one magnetic run in fifty ended in another state."}, "notes": ["The hull is built from a list of measured and predicted phases of these elements, in the same method. Most of those were relaxed by a learned potential and then loosely by DFT, which in a few left the potential's cell as it was.", "The energies of the metals with a U, and of O₂, F₂ and Cl₂, each have a shift that is fitted to measured formation enthalpies.", "A label such as Cs1 counts that element's sites, in the structure's order.", "The formation energy is relative to bcc Cs, Fe's fitted energy, trigonal Se and O₂'s fitted energy.", "A non-collinear magnetic order, of which none was calculated, may be lower.", "Its gap is called direct or indirect in the zone of the magnetic cell, which is twice as large as the crystal's primitive cell and folds its bands.", "In our tests on oxides, the gap in r²SCAN with a U missed measured ones by 0.5 eV on average, and was about as often too wide as too narrow.", "r²SCAN+U can choose the wrong magnetic order, or give one to a crystal that really has none."], "values": {"formation_energy_eV_per_atom": -1.32, "energy_above_hull_meV_per_atom": 0, "band_gap_eV": 2.69, "gap_is_direct": false, "least_direct_gap_eV": 2.7, "density_g_per_cm3": 4.03, "volume_Å3_per_atom": 17.2, "magnetic_order": "antiferromagnetic", "kind_of_order_is_decided_in_this_method": true, "net_moment_μB_per_formula_unit": 0.0, "dimensions_of_bonding": 3, "is_polar": false, "nearest_neighbours_Å": {"Se–O": 1.62, "Fe–O": 1.96, "Cs–O": 3.2}, "neighbours": {"Cs1 and Cs2": "12 O at 3.20 to 3.54 Å", "Fe": "6 O (3 at 1.96 and 3 at 2.10 Å) [FeO₆ octahedron, angles 85 to 94°]", "Se1": "3 O at 1.71 Å [SeO₃ trigonal pyramid]", "Se2": "4 O (1 at 1.62 and 3 at 1.66 Å) [SeO₄ tetrahedron]", "O1": "1 Se at 1.62 Å and 3 Cs at 3.25 Å", "O2": "1 Se at 1.66 Å, 1 Fe at 2.10 Å (Se–O–Fe 153°) and 1 Cs at 3.46 Å", "O3": "1 Se at 1.71 Å, 1 Fe at 1.96 Å (Se–O–Fe 117°) and 2 Cs at 3.20 and 3.54 Å"}, "lowest_mixture_of_other_formulas": [{"formula": "CsFe(SeO4)2", "space_group": "R-3", "share_of_atoms": 0.39, "formation_energy_eV_per_atom": -1.249, "structure_is_from": "Alexandria"}, {"formula": "CsFe3(Se2O5)3(SeO3)2", "space_group": "P-62c", "share_of_atoms": 0.214, "formation_energy_eV_per_atom": -1.16, "structure_is_by_analogy": true}, {"formula": "Fe2O(SeO3)2", "space_group": "Pccn", "share_of_atoms": 0.214, "formation_energy_eV_per_atom": -1.267, "structure_is_from": "the Materials Project"}, {"formula": "Cs2SeO4", "space_group": "Pnma", "share_of_atoms": 0.182, "formation_energy_eV_per_atom": -1.646, "structure_is_from": "the Materials Project"}], "energy_above_that_mixture_meV_per_atom": -14}, "structure": {"cell": {"a": 5.423, "c": 44.569}, "sites": [["Cs", "3a", 0, 0, 0], ["Cs", "3b", 0, 0, 0.5], ["Fe", "6c", 0, 0, 0.098], ["Se", "6c", 0, 0, 0.2297], ["Se", "6c", 0, 0, 0.3893], ["O", "6c", 0, 0, 0.3531], ["O", "18f", 0.0072, 0.5597, 0.2649], ["O", "18f", 0.0149, 0.4684, 0.4551]], "relaxed_in": "r²SCAN+U (U = 2.5 eV on Fe)", "before_relaxation": {"source": "a guess, made by putting other elements into another crystal's structure, and relaxing or resizing it with learned potentials", "space_group": "R3", "cell": {"a": 5.466, "c": 45.407}, "sites": [["Cs", "3a", 0, 0, 0], ["Cs", "3a", 0, 0, 0.5], ["Fe", "3a", 0, 0, 0.0993], ["Fe", "3a", 0, 0, 0.9003], ["Se", "3a", 0, 0, 0.2291], ["Se", "3a", 0, 0, 0.391], ["Se", "3a", 0, 0, 0.6089], ["Se", "3a", 0, 0, 0.7707], ["O", "3a", 0, 0, 0.355], ["O", "3a", 0, 0, 0.6447], ["O", "9b", 0.0029, 0.5034, 0.263], ["O", "9b", 0.0154, 0.4934, 0.4555], ["O", "9b", 0.1484, 0.8106, 0.0702], ["O", "9b", 0.1725, 0.3494, 0.8776]]}}, "notes_on_the_results": {"notes": ["DFT reaches this structure both by itself and after a learned potential has taken the relaxation's first steps. No distortion of lower symmetry was looked for, except any that an order of spins or orbitals brings, so the crystal may be unstable against one.", "The crystal's relaxation began in space group R3 with 22 atoms in the primitive cell, and ended within 0.03 Å of the higher symmetry of space group R32.", "Through its 6 O, Fe shares corners with 6 Se. Through its 3 O, Se1 shares corners with 3 Fe. Through its 4 O, Se2 shares corners with 3 Fe. That count leaves out Cs.", "No other structure of this formula was found to lie lower.", "Occupations of the d shells' natural orbitals, out of 1 for each spin, with U = 2.5 eV on Fe: Fe, majority 1.00 × 2, 0.99 × 3 and minority 0.23 × 2, 0.10 × 2, 0.09."]}, "run_times": {"relaxation_and_ground_state": ["The learned potential PET-OMat, first guess at the structure, which DFT may not use (22 atoms): 11 s on 4 vCPUs (Intel Xeon).", "r²SCAN+U single point, 12 runs (spin-polarised): from 6 s (22 atoms, 49 k-points) to 48 s (44 atoms, 64 k-points, light settings) on 16 vCPUs, summing to 4.8 min.", "r²SCAN+U single point, 4 runs (22 atoms, spin-polarised): from 37 s (49 k-points, light settings) to 44 s (49 k-points) on 4 vCPUs (Intel Xeon), summing to 2.7 min.", "r²SCAN+U relaxation, 4 runs (spin-polarised): from 28 s (22 atoms, 16 k-points, 7 steps) to 50 s (44 atoms, 16 k-points, 8 steps) on 16 vCPUs, summing to 2.8 min.", "r²SCAN+U single point (22 atoms, 49 k-points, light settings): 37 s on 4 vCPUs (Intel Xeon).", "r²SCAN+U single point with band energies, 2 runs (44 atoms, 64 k-points, spin-polarised): 4.6 min (bands at 74 k-points) and 5.0 min (bands at 82 k-points) on 16 vCPUs (Intel Xeon).", "Together these used 4.8 vCPU-hours."]}}